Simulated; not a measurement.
{"formula": "Co5Ni4", "space_group": "I4/mmm", "property": "surface energy and work function", "of": {"face": "(1 0 0)", "termination": "half a plane of CoNi2, with Co2Ni at 1.22 Å beneath it as cut"}, "method": {"name": "r²SCAN on a slab", "program": "dft", "known_error": "In our r²SCAN tests on four faces of Fe and Ni, work functions were 0.25 to 1.0 eV too low, and Fe's mean surface energy matched measurement; other magnets' are untested."}, "notes": ["The slab was started in the crystal's magnetic order, and no other was tried at the face.", "The surface stress is rough: in our test on one face of a metal, it went from 0.8 to 1.9 N/m with the mesh and the thickness.", "The moments are sizes, for each element's outermost atoms, however deep those lie. Each is within a sphere whose radius is about 0.4 of its atom's shortest bond, so a change in that bond at the face changes the value by that alone.", "The cut leaves half of one plane on each side, and a face that ends in a whole plane can have very different values.", "The slab is bare and stoichiometric. A learned potential (PET-OMat) chose its cut and starting positions, from which r²SCAN relaxed it. A reconstruction may have been missed, and no other thickness was tried.", "The remaining notes are on the crystal's structure and ground state.", "r²SCAN puts the magnetic metals Cr, Fe and Co too low in energy beside many of their compounds, so one that has been made can seem unstable, most of all where that element is among its competing phases.", "r²SCAN can give a metal moments that are too large, or that the real one lacks, and can choose the wrong order."], "structure": {"cell": {"a": 7.368, "c": 3.514}, "sites": [["Co", "2a", 0, 0, 0], ["Co", "8h", 0.3341, 0.3341, 0], ["Ni", "8i", 0.3337, 0, 0]], "relaxed_in": "r²SCAN", "starting_structure": "a calculated one from the Alexandria database", "slab": {"atoms": 54, "thickness_A": 11.1, "surface_cell": {"a": 7.03, "b": 7.37, "gamma": 90.0}}}, "values": {"surface_energy_J_per_m2": 2.66, "work_function_eV": 4.51, "tensile_surface_stress_averaged_over_directions_N_per_m": 2.1, "outer_atoms_move_out_from_slab_middle_A": {"Ni": -0.09, "Co": -0.14}, "moment_within_spheres_of_topmost_atoms_μB": {"Ni": 0.86, "Co": 2.06}, "their_moment_within_spheres_in_the_crystal_μB": {"Ni": 0.7, "Co": 1.97}}, "ground_state": {"method": "r²SCAN", "program": "dft", "energy_above_hull_meV_per_atom": 24, "magnetic_order": "ferromagnetic"}, "notes_on_the_results": {"notes": ["The cut breaks 27.0 Co–Ni (2.46 to 2.47 Å), 23.2 Co–Co (2.44 to 2.46 Å) and 19.3 Ni–Ni (2.45 to 2.47 Å) bonds per nm², for the two new faces together.", "Another cut of this face gives 2.54 J/m²."]}, "run_times": {"this_property": ["The learned potential PET-OMat, first guess at the structure, which DFT may not use (9 atoms): 10 s on 4 vCPUs (AMD EPYC).", "The learned potential PET-OMat, screening and relaxations of candidate slabs, 3 runs (at most 96 atoms): from 52 s (1 face) to 74 s (13 faces) on 16 vCPUs (Intel Xeon), summing to 3.1 min.", "r²SCAN relaxation in a fixed cell, 2 runs (spin-polarised, cell with vacuum): 47 s (27 atoms, 55 k-points, 5 steps) and 4.3 min (54 atoms, 25 k-points, 4 steps) on 16 vCPUs.", "r²SCAN relaxation in a fixed cell (18 atoms, 121 k-points, spin-polarised, cell with vacuum, 5 steps): 3.0 min on 4 vCPUs (Intel Xeon 6975P-C).", "r²SCAN single point, 5 runs (spin-polarised): from 53 s (18 atoms, 256 k-points, cell with vacuum) to 3.4 min (54 atoms, 64 k-points, cell with vacuum) on 16 vCPUs (AMD EPYC), summing to 9.5 min.", "r²SCAN single point (9 atoms, 2,112 k-points, spin-polarised): 2.7 min on 4 vCPUs (Intel Xeon 6975P-C).", "r²SCAN relaxation in a fixed cell (54 atoms, 30 k-points, spin-polarised, cell with vacuum, 4 steps): 4.1 min on 16 vCPUs (Intel Xeon).", "r²SCAN single point, 2 runs (spin-polarised): 4.2 min (18 atoms, 1,152 k-points) and 6.2 min (54 atoms, 64 k-points, cell with vacuum) on 16 vCPUs (Intel Xeon).", "Together these used 9.0 vCPU-hours.", "These runs were for 4 cuts of its faces together."]}}